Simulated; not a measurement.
{"material": "amorphous SiO₂/largely crystalline HfO₂ with an oxide layer of 75% Ti and 25% Sn", "family": "dipole layers between amorphous silica and largely crystalline hafnia", "design": {"dopant": "Sn", "codopant": "Ti", "share": 75}, "added_cations_1e14_per_cm2": {"Sn": 1.81, "Ti": 5.44}, "method": "Learned potentials made this structure. NEP89 quenched the two films, and PET-MAD relaxed them, and then, with every mass set to 25 u, melted the middle of the stack at 5000 K, held it at 3200 K for 4.5 ps, cooled it to 1400 K in 9 ps and then to 100 K, and relaxed it. r²SCAN at 500 eV (PAW, Γ point, dipole correction) then relaxed it for up to 12 steps, towards 0.12 eV/Å. Atoms tagged 0 stayed where the potentials put them, and those tagged 2 moved as one body. The undoped stacks' and crystalline oxides' values were calculated beforehand in the DFT code, with the same PAW files. A threshold shift is the vacuum step of a blank, which is the same stack with a layer of HfO₂, less this stack's.", "check_against_measurements": "This method missed its check: for six elements, differences between mean shifts were 0.32 V off, where 0.25 was allowed and predicting no change gives 0.44. That supports a large change's direction, and not its size. The other quantities are unchecked. No measured shift was compared for Sn. Measured with Ti alone, in other stacks: about +0.25 V for 1 nm of its oxide (Maeng et al., Applied Physics Letters 96, 082905, 2010).", "limits": "There is no silicon channel, gate metal or fixed charge, and the layer was put at the interface by hand. The potentials have no explicit long-range electrostatics. PET-MAD's energies favour large dipoles more than r²SCAN's do, so it probably exaggerates differences between layers. The slab's free faces can set its gap. The melt's height is fixed by an assumed volume for each oxide, which the added thickness mostly repeats.", "note": "This is one small glass. Its step scatters from glass to glass by 0.6 to 1.2 V, depending on the layer, so only the mean of many is a prediction. A state's shares are as the DFT code divides it among the atoms, and another division would give other shares.", "zero_of_the_shifts": "The blank only adds HfO₂ to HfO₂, which should shift nothing, yet its vacuum step lies 0.26 ± 0.05 V from that of the stack with no layer, for an unknown cause. So the zero of these shifts is unsure by about that much, and those from the blank were mostly more negative than the measured ones. This layer's mean shift is negative from the blank and positive from the stack with no layer, so the calculation doesn't show which way it moves a threshold.", "threshold_shift_of_all_cells_V": {"mean": -0.15, "standard_error": 0.065, "cells": 123, "mean_from_the_stack_with_no_layer": 0.126}, "r2SCAN": {"vacuum_step_hafnia_less_silica_eV": -1.621, "slab_gap_eV": 3.005, "highest_filled_state_shares": {"Si": 0.0, "O": 0.95, "Hf": 0.05, "Ti": 0.0, "Sn": 0.0}, "lowest_empty_state_shares": {"Si": 0.03, "O": 0.45, "Hf": 0.03, "Ti": 0.2, "Sn": 0.29}, "threshold_shift_V": 1.0, "largest_force_left_eV_per_angstrom": 0.119, "dopants": {"Sn": {"effective_coordination_number": 5.02, "oxygen_bond_angstrom": 2.054, "share_of_its_oxygens_on_Si": 0.6, "share_of_its_oxygens_on_Hf": 0.3}, "Ti": {"effective_coordination_number": 4.76, "oxygen_bond_angstrom": 1.896, "share_of_its_oxygens_on_Si": 0.42, "share_of_its_oxygens_on_Hf": 0.5}}, "Si_O_Si_bridges": 39, "oxygens_on_one_Si": 19, "O_O_bonds": 0}, "structure_from_the_learned_potentials": {"cell_angstrom": [10.5, 10.5, 29.0], "elements": "Si O O Si Si O O O O Si O O O Si O Si O Si O O O O Si O Si Si Si Si O O Si O O O Si Si Si Si O O O O Si O O O Si O O O O O O O O Si O O O O O O O O O Si O Si O Si O Si O O O Hf O O Hf O Hf Hf Hf O O Hf Hf O Hf O O O Hf O Hf O O O O O Hf Hf O O Hf O Hf O O O O O O Hf Hf O O Hf O O O O O Hf O Hf O O O Hf O Hf O O O Hf Hf O O Hf O O O O Ti O O O Ti O O Sn O O O O O O O O Ti Sn Ti Ti Ti O O O", "tags": "011110101110101011011100011100110011010010000101001111111101111000100001212211212121211222211211112122212211112111122122121122222212211212112121111111111111111111111111", "positions_angstrom": [[6.169, 8.598, 8.413], [8.91, 10.104, 12.15], [9.793, 3.15, 9.643], [9.896, 9.978, 10.889], [7.848, 6.082, 11.784], [3.147, 6.063, 6.654], [2.294, 5.079, 10.936], [7.966, 6.501, 5.91], [5.427, 8.285, 9.812], [5.067, 3.225, 15.843], [9.328, 4.698, 14.485], [3.481, 0.656, 8.073], [6.468, 5.681, 12.544], [1.668, 5.991, 7.344], [3.502, 9.178, 11.336], [1.436, 3.488, 6.045], [5.751, 8.477, 12.573], [9.12, 9.775, 15.423], [7.749, 8.847, 8.604], [8.85, 6.807, 12.836], [5.054, 1.361, 10.065], [1.482, 7.507, 11.302], [9.06, 3.06, 6.39], [9.16, 4.525, 7.035], [2.323, 1.757, 8.261], [9.801, 4.286, 10.766], [4.791, 8.176, 11.285], [1.399, 6.267, 10.314], [2.502, 4.258, 5.032], [5.231, 5.897, 5.254], [8.661, 7.752, 9.37], [8.305, 4.631, 11.224], [0.892, 1.212, 8.783], [1.892, 6.64, 8.824], [2.002, 8.915, 11.883], [9.922, 3.558, 13.513], [6.396, 6.218, 6.398], [1.404, 8.106, 14.797], [6.425, 4.864, 7.335], [9.197, 1.808, 7.424], [9.673, 0.723, 14.685], [5.918, 7.503, 7.253], [6.14, 3.351, 6.758], [2.119, 2.193, 6.709], [5.834, 2.175, 7.828], [2.879, 2.674, 9.518], [3.899, 4.96, 5.681], [0.95, 10.067, 11.415], [10.445, 3.09, 5.45], [4.702, 3.563, 6.009], [0.936, 6.483, 14.712], [3.52, 1.818, 12.155], [10.423, 5.657, 10.195], [5.676, 4.585, 15.155], [4.296, 6.63, 11.404], [3.993, 2.424, 10.712], [4.566, 3.918, 11.116], [9.266, 0.601, 9.887], [7.493, 2.953, 5.876], [4.771, 3.443, 17.4], [7.724, 7.014, 10.468], [9.834, 8.559, 10.11], [0.138, 3.982, 12.122], [9.209, 6.753, 8.242], [0.376, 6.528, 6.423], [5.028, 0.92, 8.492], [7.611, 9.904, 14.592], [9.854, 1.72, 8.906], [5.696, 10.062, 7.992], [9.309, 6.097, 6.793], [1.32, 4.409, 7.405], [3.698, 5.166, 11.702], [7.29, 10.111, 22.151], [6.59, 0.777, 18.746], [2.036, 2.375, 23.916], [5.54, 3.746, 22.441], [4.486, 7.388, 14.716], [6.965, 7.035, 14.802], [3.792, 6.33, 23.544], [7.25, 3.812, 18.362], [2.04, 3.745, 22.443], [5.424, 9.748, 18.383], [9.039, 8.997, 22.444], [5.51, 8.751, 20.215], [5.542, 5.185, 23.967], [7.294, 2.298, 19.799], [0.342, 7.207, 19.826], [7.288, 7.585, 21.959], [0.292, 6.332, 23.544], [0.287, 7.584, 21.959], [9.04, 7.626, 23.917], [5.647, 6.311, 17.275], [2.055, 9.662, 17.961], [5.541, 10.435, 23.966], [9.274, 9.882, 18.753], [4.548, 10.192, 14.373], [9.082, 8.634, 20.383], [9.064, 3.514, 20.248], [2.037, 7.625, 23.919], [0.233, 8.482, 18.288], [2.039, 8.996, 22.445], [7.291, 6.331, 23.543], [3.784, 7.584, 21.96], [9.998, 2.813, 17.898], [0.29, 1.082, 23.541], [0.29, 10.109, 22.153], [0.112, 2.117, 19.829], [2.289, 8.362, 16.145], [2.08, 8.595, 20.206], [1.598, 0.488, 16.494], [0.286, 2.333, 21.957], [3.699, 8.064, 18.188], [8.655, 8.289, 16.104], [9.264, 6.671, 14.751], [7.294, 7.375, 19.982], [9.04, 10.435, 23.967], [3.783, 2.333, 21.958], [9.082, 4.71, 18.25], [0.291, 4.861, 22.154], [2.04, 10.434, 23.968], [1.732, 3.306, 19.879], [5.537, 2.376, 23.912], [1.946, 6.055, 20.158], [3.678, 7.082, 19.973], [2.042, 5.183, 23.968], [3.79, 1.082, 23.542], [9.037, 2.376, 23.913], [3.79, 4.86, 22.153], [5.537, 7.626, 23.915], [9.04, 3.747, 22.441], [5.763, 6.127, 19.942], [7.29, 1.083, 23.54], [3.789, 10.109, 22.154], [8.881, 0.937, 19.989], [8.398, 5.899, 16.774], [5.539, 8.997, 22.442], [2.045, 4.539, 18.356], [7.285, 2.336, 21.956], [3.035, 5.654, 16.349], [0.279, 1.789, 16.175], [9.041, 5.185, 23.967], [5.68, 8.801, 16.477], [7.291, 4.862, 22.151], [3.714, 0.141, 18.372], [8.141, 0.804, 13.26], [1.621, 3.491, 16.655], [5.919, 1.972, 15.306], [10.386, 8.756, 14.733], [4.029, 7.165, 16.529], [5.602, 3.443, 20.247], [7.444, 8.52, 18.332], [4.788, 1.516, 13.65], [6.466, 1.086, 12.696], [0.738, 3.021, 14.389], [0.662, 0.383, 19.003], [8.877, 6.166, 19.674], [2.128, 8.696, 13.486], [9.297, 0.103, 16.883], [0.408, 5.649, 18.228], [3.788, 5.319, 18.854], [5.792, 8.975, 14.389], [2.236, 4.43, 14.922], [7.11, 7.35, 16.715], [5.552, 5.954, 14.049], [5.496, 4.561, 18.768], [3.68, 2.924, 14.93], [8.796, 2.503, 13.117], [3.546, 5.117, 13.357]]}, "structure_after_r2SCAN": {"cell_angstrom": [10.5, 10.5, 29.0], "elements": "Si O O Si Si O O O O Si O O O Si O Si O Si O O O O Si O Si Si Si Si O O Si O O O Si Si Si Si O O O O Si O O O Si O O O O O O O O Si O O O O O O O O O Si O Si O Si O Si O O O Hf O O Hf O Hf Hf Hf O O Hf Hf O Hf O O O Hf O Hf O O O O O Hf Hf O O Hf O Hf O O O O O O Hf Hf O O Hf O O O O O Hf O Hf O O O Hf O Hf O O O Hf Hf O O Hf O O O O Ti O O O Ti O O Sn O O O O O O O O Ti Sn Ti Ti Ti O O O", "tags": "011110101110101011011100011100110011010010000101001111111101111000100001212211212121211222211211112122212211112111122122121122222212211212112121111111111111111111111111", "positions_angstrom": [[6.169, 8.598, 8.413], [8.858, 9.912, 12.093], [9.799, 3.16, 9.59], [9.897, 9.934, 10.866], [7.804, 5.994, 11.746], [3.147, 6.063, 6.654], [2.25, 5.007, 10.902], [7.966, 6.501, 5.91], [5.405, 8.243, 9.797], [5.002, 2.965, 15.758], [9.289, 4.426, 14.498], [3.481, 0.656, 8.073], [6.401, 5.588, 12.464], [1.668, 5.991, 7.344], [3.472, 9.104, 11.366], [1.436, 3.488, 6.045], [5.74, 8.349, 12.531], [9.002, 9.518, 15.392], [7.749, 8.847, 8.604], [8.808, 6.607, 12.859], [5.059, 1.332, 10.065], [1.44, 7.444, 11.3], [9.06, 3.06, 6.39], [9.16, 4.525, 7.035], [2.323, 1.757, 8.261], [9.769, 4.253, 10.743], [4.753, 8.092, 11.259], [1.378, 6.22, 10.297], [2.502, 4.258, 5.032], [5.231, 5.897, 5.254], [8.662, 7.746, 9.364], [8.25, 4.554, 11.154], [0.892, 1.212, 8.783], [1.892, 6.64, 8.824], [1.96, 8.838, 11.892], [9.885, 3.339, 13.459], [6.396, 6.218, 6.398], [1.312, 7.874, 14.744], [6.425, 4.864, 7.335], [9.197, 1.808, 7.424], [9.568, 0.466, 14.648], [5.918, 7.503, 7.253], [6.14, 3.351, 6.758], [2.119, 2.193, 6.709], [5.834, 2.175, 7.828], [2.887, 2.671, 9.501], [3.899, 4.96, 5.681], [0.932, 10.02, 11.442], [10.445, 3.09, 5.45], [4.702, 3.563, 6.009], [0.874, 6.256, 14.625], [3.489, 1.756, 12.111], [10.394, 5.632, 10.204], [5.656, 4.302, 15.074], [4.232, 6.559, 11.381], [3.988, 2.386, 10.69], [4.566, 3.871, 11.072], [9.286, 0.615, 9.925], [7.493, 2.953, 5.876], [4.649, 3.152, 17.304], [7.748, 7.004, 10.483], [9.875, 8.554, 10.027], [0.074, 3.882, 12.1], [9.209, 6.753, 8.242], [0.376, 6.528, 6.423], [5.028, 0.92, 8.492], [7.517, 9.655, 14.534], [9.854, 1.72, 8.906], [5.696, 10.062, 7.992], [9.309, 6.097, 6.793], [1.32, 4.409, 7.405], [3.656, 5.082, 11.66], [7.123, 9.673, 22.09], [6.386, 0.43, 18.715], [1.869, 1.937, 23.856], [5.373, 3.309, 22.38], [4.428, 7.154, 14.624], [6.889, 6.771, 14.765], [3.625, 5.892, 23.483], [7.101, 3.458, 18.314], [1.873, 3.307, 22.383], [5.259, 9.391, 18.346], [8.872, 8.559, 22.383], [5.354, 8.349, 20.167], [5.376, 4.747, 23.907], [7.142, 1.921, 19.743], [0.185, 6.815, 19.755], [7.122, 7.147, 21.899], [0.125, 5.894, 23.483], [0.12, 7.146, 21.899], [8.873, 7.188, 23.856], [5.519, 6.046, 17.227], [1.918, 9.318, 17.942], [5.375, 9.997, 23.906], [9.132, 9.491, 18.676], [4.448, 9.971, 14.304], [8.928, 8.236, 20.317], [8.913, 3.118, 20.188], [1.87, 7.187, 23.858], [0.092, 8.093, 18.215], [1.872, 8.558, 22.384], [7.125, 5.894, 23.482], [3.618, 7.146, 21.9], [9.9, 2.47, 17.851], [0.123, 0.644, 23.481], [0.123, 9.671, 22.093], [-0.042, 1.72, 19.781], [2.204, 8.085, 16.096], [1.92, 8.195, 20.148], [1.435, 0.19, 16.51], [0.119, 1.895, 21.897], [3.569, 7.725, 18.144], [8.527, 8.029, 16.083], [9.206, 6.408, 14.756], [7.133, 7.006, 19.919], [8.873, 9.997, 23.906], [3.616, 1.895, 21.897], [8.94, 4.346, 18.194], [0.125, 4.423, 22.093], [1.874, 9.996, 23.907], [1.582, 2.918, 19.848], [5.37, 1.938, 23.852], [1.8, 5.668, 20.084], [3.535, 6.705, 19.903], [1.876, 4.746, 23.908], [3.623, 0.644, 23.481], [8.87, 1.938, 23.852], [3.623, 4.422, 22.093], [5.371, 7.188, 23.854], [8.873, 3.309, 22.381], [5.622, 5.734, 19.894], [7.124, 0.645, 23.479], [3.622, 9.671, 22.093], [8.721, 0.554, 19.892], [8.282, 5.608, 16.753], [5.372, 8.559, 22.382], [1.901, 4.16, 18.352], [7.118, 1.898, 21.896], [2.985, 5.384, 16.227], [0.19, 1.526, 16.112], [8.874, 4.747, 23.906], [5.545, 8.522, 16.426], [7.124, 4.424, 22.091], [3.558, -0.203, 18.37], [8.083, 0.59, 13.214], [1.514, 3.221, 16.571], [5.851, 1.706, 15.243], [10.288, 8.5, 14.752], [3.93, 6.91, 16.446], [5.442, 3.044, 20.188], [7.295, 8.189, 18.295], [4.724, 1.278, 13.578], [6.411, 0.894, 12.642], [0.71, 2.75, 14.281], [0.517, -0.027, 19.011], [8.706, 5.774, 19.622], [2.033, 8.576, 13.491], [9.155, -0.167, 16.853], [0.258, 5.272, 18.186], [3.649, 4.96, 18.782], [5.709, 8.756, 14.351], [2.175, 4.171, 14.835], [7.0, 7.04, 16.665], [5.489, 5.705, 13.996], [5.348, 4.186, 18.731], [3.618, 2.688, 14.84], [8.779, 2.275, 13.033], [3.502, 4.935, 13.307]]}, "run_times": ["melt and quench of 2 cells with the learned potential PET-MAD, 64 runs (168 atoms): 2,200 to 5,316 s each on 4 vCPUs (AMD EPYC, Intel Xeon).", "r²SCAN relaxation, 128 runs (168 atoms): 105 to 1,274 s each on 16 vCPUs (AMD EPYC, Intel Xeon).", "HSE06 single point, 4 runs (168 atoms): 670 to 1,073 s each on 16 vCPUs (AMD EPYC, Intel Xeon)."]}